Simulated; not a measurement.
{"material": "amorphous SiO₂/largely crystalline HfO₂ with an oxide layer of 75% Ga and 25% Sc", "family": "dipole layers between amorphous silica and largely crystalline hafnia", "design": {"dopant": "Sc", "codopant": "Ga", "share": 75}, "added_cations_1e14_per_cm2": {"Ga": 5.44, "Sc": 1.81}, "method": "Learned potentials made this structure. NEP89 quenched the two films, and PET-MAD relaxed them, and then, with every mass set to 25 u, melted the middle of the stack at 5000 K, held it at 3200 K for 4.5 ps, cooled it to 1400 K in 9 ps and then to 100 K, and relaxed it. r²SCAN at 500 eV (PAW, Γ point, dipole correction) then relaxed it for up to 12 steps, towards 0.12 eV/Å. Atoms tagged 0 stayed where the potentials put them, and those tagged 2 moved as one body. The undoped stacks' and crystalline oxides' values were calculated beforehand in the DFT code, with the same PAW files. A threshold shift is the vacuum step of a blank, which is the same stack with a layer of HfO₂, less this stack's.", "check_against_measurements": "This method missed its check: for six elements, differences between mean shifts were 0.32 V off, where 0.25 was allowed and predicting no change gives 0.44. That supports a large change's direction, and not its size. The other quantities are unchecked. No measured shift was compared for Ga. Measured with Sc alone, in other stacks: −0.05 V for a whole film of its oxide, with fixed charge taken out (Adachi et al., ECS Transactions 11(4), 157, 2007).", "limits": "There is no silicon channel, gate metal or fixed charge, and the layer was put at the interface by hand. The potentials have no explicit long-range electrostatics. PET-MAD's energies favour large dipoles more than r²SCAN's do, so it probably exaggerates differences between layers. The slab's free faces can set its gap. The melt's height is fixed by an assumed volume for each oxide, which the added thickness mostly repeats.", "note": "This is one small glass. Its step scatters from glass to glass by 0.6 to 1.2 V, depending on the layer, so only the mean of many is a prediction. A state's shares are as the DFT code divides it among the atoms, and another division would give other shares.", "zero_of_the_shifts": "The blank only adds HfO₂ to HfO₂, which should shift nothing, yet its vacuum step lies 0.26 ± 0.05 V from that of the stack with no layer, for an unknown cause. So the zero of these shifts is unsure by about that much, and those from the blank were mostly more negative than the measured ones.", "threshold_shift_of_all_cells_V": {"mean": 0.043, "standard_error": 0.068, "cells": 127, "mean_from_the_stack_with_no_layer": 0.308}, "r2SCAN": {"vacuum_step_hafnia_less_silica_eV": -1.325, "slab_gap_eV": 3.807, "highest_filled_state_shares": {"O": 0.95, "Si": 0.0, "Hf": 0.05, "Sc": 0.0, "Ga": 0.0}, "lowest_empty_state_shares": {"O": 0.55, "Si": 0.03, "Hf": 0.1, "Sc": 0.05, "Ga": 0.27}, "threshold_shift_V": 0.03, "largest_force_left_eV_per_angstrom": 0.09, "dopants": {"Ga": {"effective_coordination_number": 4.42, "oxygen_bond_angstrom": 1.917, "share_of_its_oxygens_on_Si": 0.3, "share_of_its_oxygens_on_Hf": 0.65}, "Sc": {"effective_coordination_number": 4.12, "oxygen_bond_angstrom": 2.028, "share_of_its_oxygens_on_Si": 0.56, "share_of_its_oxygens_on_Hf": 0.56}}, "Si_O_Si_bridges": 42, "oxygens_on_one_Si": 12, "O_O_bonds": 0}, "structure_from_the_learned_potentials": {"cell_angstrom": [10.5, 10.5, 29.0], "elements": "O O Si O O O O Si O O O Si O O O Si O Si Si O O O O O O O Si O Si Si O O O Si O O Si O Si O Si O O O O Si O O Si O Si O O O O Si O O Si O O Si Si O O Si Si O Si Si O O O O Hf O O O O O O O O O Hf Hf O Hf Hf O O Hf O Hf O O O Hf O Hf Hf O O O O O O Hf Hf O O O Hf Hf O O Hf O Hf O O Hf O O O Hf O O O O Hf Hf O Hf O O O Hf O O O O Hf Hf O Sc Ga O O O Ga O O O O Ga Ga O O Sc O Ga Ga O", "tags": "10001001100001100100101100100110101011111001100111110011100001001111001122121112221222121112211211212121222122111212121122221221111222112111212111111111111111111111", "positions_angstrom": [[6.476, 9.098, 10.069], [10.329, 9.98, 5.656], [3.38, 1.358, 6.359], [6.757, 5.049, 8.553], [0.693, 9.47, 10.243], [6.169, 8.656, 5.856], [4.841, 9.188, 8.038], [3.826, 9.18, 12.26], [6.731, 7.763, 12.468], [3.032, 5.545, 5.431], [8.821, 7.913, 5.732], [7.364, 7.682, 6.399], [7.902, 3.769, 6.584], [8.092, 7.118, 10.396], [3.296, 1.978, 10.679], [0.332, 0.782, 6.474], [10.494, 8.426, 7.764], [4.218, 2.043, 9.366], [10.331, 9.633, 8.854], [9.469, 2.91, 8.58], [9.323, 3.929, 11.021], [4.723, 3.605, 9.18], [5.706, 5.848, 10.721], [5.303, 0.85, 9.594], [10.488, 4.592, 6.876], [1.016, 7.548, 5.465], [10.335, 3.494, 9.866], [3.54, 8.05, 6.093], [9.413, 3.357, 7.02], [7.005, 6.563, 11.492], [2.495, 2.902, 13.012], [0.295, 0.471, 8.078], [0.86, 2.569, 10.665], [10.304, 8.426, 6.134], [4.59, 10.469, 12.859], [1.853, 0.997, 6.039], [0.916, 9.672, 11.862], [9.685, 2.56, 16.133], [7.142, 3.31, 14.354], [8.293, 4.408, 14.814], [2.027, 2.071, 11.674], [9.912, 2.078, 6.152], [6.963, 6.157, 6.096], [6.774, 3.444, 10.654], [0.757, 4.73, 9.334], [3.625, 4.202, 6.197], [1.872, 6.428, 7.596], [2.228, 8.844, 12.394], [7.762, 8.395, 9.46], [4.04, 9.154, 10.642], [5.912, 4.509, 9.8], [1.121, 7.324, 17.578], [3.558, 1.579, 7.966], [3.666, 2.724, 5.508], [7.116, 1.92, 15.253], [5.112, 9.733, 9.555], [7.48, 9.704, 14.392], [4.324, 0.111, 5.892], [2.386, 6.914, 6.113], [5.187, 4.408, 6.565], [7.48, 7.823, 7.999], [9.706, 4.084, 15.565], [4.714, 9.126, 6.437], [2.556, 3.998, 7.421], [10.148, 9.264, 12.758], [2.82, 2.549, 14.607], [7.902, 3.851, 11.719], [1.411, 0.681, 12.176], [6.7, 4.818, 6.942], [1.29, 4.928, 7.832], [7.657, 5.328, 12.322], [8.812, 9.612, 9.356], [6.346, 5.71, 23.505], [1.096, 8.464, 21.744], [4.585, 0.84, 19.5], [1.088, 5.737, 21.553], [4.203, 1.764, 14.872], [4.324, 8.07, 13.44], [6.333, 1.884, 19.816], [4.6, 8.466, 21.732], [4.599, 0.491, 21.547], [6.347, 0.46, 23.5], [0.485, 4.688, 14.862], [2.844, 5.712, 23.498], [9.849, 9.584, 22.042], [8.095, 1.747, 23.137], [7.743, 0.113, 17.529], [8.095, 6.996, 23.134], [10.138, 3.219, 18.273], [2.865, 9.86, 19.911], [4.875, 7.602, 18.237], [4.596, 1.749, 23.131], [4.595, 3.215, 21.742], [6.159, 9.096, 17.768], [7.881, 7.811, 17.624], [9.846, 8.149, 23.569], [6.095, 4.77, 19.824], [8.114, 0.865, 19.487], [6.344, 8.152, 23.556], [4.434, 6.008, 19.47], [4.596, 7.001, 23.126], [9.439, 4.991, 16.943], [6.344, 2.901, 23.566], [9.391, 9.707, 19.76], [1.092, 3.212, 21.741], [9.843, 5.707, 23.505], [8.102, 8.461, 21.744], [2.791, 8.722, 18.231], [9.842, 4.331, 22.034], [9.843, 2.899, 23.562], [9.162, 7.457, 15.148], [9.988, 7.186, 19.575], [9.83, 8.525, 18.253], [2.843, 4.332, 22.034], [1.008, 9.968, 18.154], [2.85, 8.151, 23.555], [7.981, 6.335, 16.23], [9.85, 0.459, 23.513], [2.903, 3.285, 18.194], [4.239, 4.911, 17.748], [2.844, 2.9, 23.561], [2.849, 9.584, 22.03], [8.102, 0.485, 21.556], [4.597, 5.736, 21.549], [10.063, 1.648, 19.555], [1.094, 1.748, 23.133], [2.851, 0.46, 23.498], [9.925, 10.272, 15.776], [1.333, 4.629, 17.798], [6.367, 9.812, 19.678], [6.328, 3.472, 18.397], [6.346, 4.332, 22.036], [8.093, 3.208, 21.742], [1.093, 6.998, 23.133], [8.166, 2.683, 18.284], [2.891, 4.577, 19.866], [8.094, 5.735, 21.552], [1.012, 5.976, 19.431], [6.608, 4.799, 16.868], [2.73, 7.163, 19.591], [1.092, 0.489, 21.552], [7.731, 2.786, 12.933], [6.353, 9.584, 22.031], [4.874, 5.183, 15.765], [2.408, 9.352, 16.138], [5.565, 0.521, 14.463], [9.252, 9.102, 14.308], [3.374, 6.653, 15.635], [5.301, 9.233, 15.629], [10.171, 4.424, 19.832], [6.256, 8.232, 14.118], [3.04, 3.939, 15.594], [6.232, 6.728, 15.251], [5.72, 4.03, 14.36], [1.325, 2.016, 17.714], [1.214, 0.387, 16.33], [1.271, 0.799, 19.598], [1.608, 1.607, 15.076], [2.842, 1.906, 19.714], [1.612, 5.72, 16.107], [4.698, 2.347, 17.943], [8.534, 1.006, 16.076], [3.614, 8.433, 15.137], [4.392, 10.126, 17.902]]}, "structure_after_r2SCAN": {"cell_angstrom": [10.5, 10.5, 29.0], "elements": "O O Si O O O O Si O O O Si O O O Si O Si Si O O O O O O O Si O Si Si O O O Si O O Si O Si O Si O O O O Si O O Si O Si O O O O Si O O Si O O Si Si O O Si Si O Si Si O O O O Hf O O O O O O O O O Hf Hf O Hf Hf O O Hf O Hf O O O Hf O Hf Hf O O O O O O Hf Hf O O O Hf Hf O O Hf O Hf O O Hf O O O Hf O O O O Hf Hf O Hf O O O Hf O O O O Hf Hf O Sc Ga O O O Ga O O O O Ga Ga O O Sc O Ga Ga O", "tags": "10001001100001100100101100100110101011111001100111110011100001001111001122121112221222121112211211212121222122111212121122221221111222112111212111111111111111111111", "positions_angstrom": [[6.449, 9.03, 10.109], [10.329, 9.98, 5.656], [3.38, 1.358, 6.359], [6.757, 5.049, 8.553], [0.679, 9.362, 10.211], [6.169, 8.656, 5.856], [4.841, 9.188, 8.038], [3.727, 9.053, 12.136], [6.951, 7.633, 12.558], [3.032, 5.545, 5.431], [8.821, 7.913, 5.732], [7.364, 7.682, 6.399], [7.902, 3.769, 6.584], [8.144, 7.104, 10.372], [3.397, 1.884, 10.698], [0.332, 0.782, 6.474], [10.494, 8.426, 7.764], [4.262, 2.02, 9.351], [10.331, 9.633, 8.854], [9.469, 2.91, 8.58], [9.454, 3.589, 11.122], [4.723, 3.605, 9.18], [5.776, 5.79, 10.774], [5.36, 0.826, 9.553], [10.488, 4.592, 6.876], [1.016, 7.548, 5.465], [10.39, 3.406, 9.833], [3.54, 8.05, 6.093], [9.413, 3.357, 7.02], [7.125, 6.475, 11.487], [2.307, 2.824, 12.87], [0.295, 0.471, 8.078], [0.994, 2.393, 10.364], [10.304, 8.426, 6.134], [4.438, 10.33, 12.805], [1.853, 0.997, 6.039], [0.842, 9.568, 11.823], [9.241, 2.225, 15.831], [6.786, 3.101, 14.147], [7.905, 4.207, 14.642], [2.016, 1.945, 11.528], [9.912, 2.078, 6.152], [6.963, 6.157, 6.096], [6.874, 3.381, 10.502], [0.742, 4.713, 9.34], [3.625, 4.202, 6.197], [1.872, 6.428, 7.596], [2.14, 8.717, 12.359], [7.763, 8.389, 9.461], [3.965, 9.129, 10.536], [5.938, 4.483, 9.792], [0.791, 7.085, 17.243], [3.558, 1.579, 7.966], [3.666, 2.724, 5.508], [6.704, 1.741, 15.064], [5.121, 9.715, 9.54], [7.388, 9.634, 14.399], [4.324, 0.111, 5.892], [2.386, 6.914, 6.113], [5.187, 4.408, 6.565], [7.48, 7.823, 7.999], [9.327, 3.761, 15.318], [4.714, 9.126, 6.437], [2.556, 3.998, 7.421], [10.065, 9.17, 12.706], [2.434, 2.372, 14.451], [7.954, 3.681, 11.646], [1.38, 0.57, 12.05], [6.7, 4.818, 6.942], [1.29, 4.928, 7.832], [7.818, 5.194, 12.194], [8.8, 9.622, 9.352], [5.974, 5.422, 23.23], [0.724, 8.176, 21.47], [4.216, 0.573, 19.234], [0.716, 5.449, 21.278], [3.766, 1.556, 14.865], [4.263, 7.863, 13.196], [5.968, 1.598, 19.558], [4.228, 8.178, 21.458], [4.227, 0.203, 21.273], [5.975, 0.172, 23.226], [0.107, 4.38, 14.626], [2.472, 5.424, 23.224], [9.477, 9.296, 21.767], [7.722, 1.459, 22.863], [7.318, -0.116, 17.266], [7.723, 6.708, 22.86], [9.781, 2.935, 17.999], [2.554, 9.556, 19.652], [4.557, 7.308, 18.002], [4.224, 1.461, 22.857], [4.223, 2.927, 21.468], [5.854, 8.802, 17.586], [7.571, 7.571, 17.367], [9.474, 7.861, 23.295], [5.721, 4.472, 19.573], [7.765, 0.604, 19.22], [5.972, 7.864, 23.282], [4.065, 5.72, 19.214], [4.224, 6.713, 22.852], [9.098, 4.662, 16.719], [5.972, 2.613, 23.291], [9.039, 9.437, 19.449], [0.72, 2.924, 21.467], [9.471, 5.419, 23.23], [7.73, 8.173, 21.47], [2.484, 8.444, 17.955], [9.469, 4.043, 21.76], [9.471, 2.611, 23.288], [8.936, 7.165, 14.984], [9.645, 6.922, 19.242], [9.53, 8.29, 17.928], [2.471, 4.044, 21.76], [0.735, 9.702, 17.925], [2.477, 7.863, 23.281], [7.673, 6.049, 16.027], [9.477, 0.171, 23.239], [2.54, 3.032, 17.905], [3.874, 4.663, 17.486], [2.472, 2.612, 23.287], [2.477, 9.296, 21.756], [7.73, 0.197, 21.282], [4.225, 5.448, 21.274], [9.73, 1.358, 19.274], [0.722, 1.46, 22.859], [2.478, 0.172, 23.224], [9.678, 9.926, 15.702], [0.979, 4.39, 17.534], [6.014, 9.526, 19.461], [5.979, 3.185, 18.152], [5.974, 4.045, 21.762], [7.72, 2.92, 21.467], [0.721, 6.71, 22.859], [7.82, 2.446, 18.094], [2.534, 4.284, 19.601], [7.721, 5.448, 21.278], [0.642, 5.7, 19.161], [6.251, 4.567, 16.657], [2.364, 6.874, 19.293], [0.72, 0.201, 21.278], [7.536, 2.608, 12.795], [5.981, 9.296, 21.756], [4.542, 4.978, 15.538], [2.147, 9.14, 15.849], [5.174, 0.394, 14.504], [9.092, 8.807, 14.179], [3.044, 6.435, 15.35], [5.043, 8.99, 15.43], [9.823, 4.135, 19.563], [6.057, 8.089, 14.027], [2.656, 3.745, 15.421], [5.945, 6.508, 15.064], [5.362, 3.825, 14.096], [0.972, 1.776, 17.37], [0.913, 0.18, 16.086], [0.911, 0.498, 19.356], [1.201, 1.395, 14.77], [2.445, 1.61, 19.413], [1.227, 5.486, 15.838], [4.332, 2.09, 17.707], [8.116, 0.556, 15.681], [3.335, 8.19, 14.845], [4.078, 9.85, 17.645]]}, "run_times": ["melt and quench of 2 cells with the learned potential PET-MAD, 64 runs (164 atoms): 2,055 to 5,384 s each on 4 vCPUs (AMD EPYC, Intel Xeon).", "r²SCAN relaxation, 128 runs (164 atoms): 103 to 858 s each on 16 vCPUs (AMD EPYC, Intel Xeon).", "HSE06 single point, 4 runs (164 atoms): 388 to 704 s each on 16 vCPUs (AMD EPYC, Intel Xeon)."]}